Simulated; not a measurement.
{"formula": "Ca2Rh3Ir", "space_group": "R-3m", "property": "magnetic ground state among collinear orders", "method": {"name": "r²SCAN", "program": "dft", "known_error": "On metals with no moment on V to Ni or in an f shell in our tests, it told rightly whether a magnet has a net moment or is an antiferromagnet in 4 of 7, gave moments to 7 of 18 that have no magnetic order, and made weak magnets' moments several times too large. Its competing phases and elements may have used any of our builds. Put on one zero, their energies agreed within 0.13 meV per atom in nine of ten, but about one magnetic run in fifty ended in another state."}, "notes": ["The moments are spins alone, and a site's is that within a sphere whose radius is about 0.4 of its atom's shortest bond.", "The values with spin–orbit coupling rest on a further run, with no atom moved and the spins started along c. All the others leave it out."], "caution": "Some of these results are doubtful; see the notes after them.", "structure": {"cell": {"a": 5.339, "c": 12.863}, "sites": [["Ca", "6c", 0, 0, 0.3742], ["Rh", "9d", 0.5, 0, 0.5], ["Ir", "3a", 0, 0, 0]], "relaxed_in": "r²SCAN", "starting_structure": "a calculated one from the Alexandria database"}, "values": {"magnetic_order": "ferromagnetic", "kind_of_order_is_decided_in_this_method": false, "net_moment_μB_per_formula_unit": 0.73, "magnetisation_T": 0.081, "site_moments_μB": {"Rh": 0.17, "Ir": 0.28}, "spin_polarisation_at_fermi_level_percent": -15, "with_spin_orbit": {"sizes_of_spin_moments_μB": {"Rh": 0.2, "Ir": 0.28}, "net_spin_moment_μB_per_formula_unit": 0.83}, "without_it_on_the_same_k_points": {"sizes_of_spin_moments_μB": {"Rh": 0.26, "Ir": 0.33}, "net_spin_moment_μB_per_formula_unit": 1.02}, "list_of_orders": [{"order": "parallel spins (0.1 μB on Rh)", "energy_meV_per_magnetic_atom": 0}, {"order": "no moments", "energy_meV_per_magnetic_atom": 1.6}]}, "ground_state": {"method": "r²SCAN", "program": "dft", "energy_above_hull_meV_per_atom": 7}, "notes_on_the_results": {"notes": ["By their coarse meshes of k-points, the list's energies can be several meV off.", "The polarisation is averaged over about 0.1 eV, and is negative since it favours the minority spin.", "The crystal lies 7 meV per atom above another structure of this formula, one built by analogy with a form of Ca₂IrAl₃, in space group P6_3/mmc.", "The magnetic order is undecided, since the lowest states are too close to rank with confidence. One of them has no moments, and the values are for another. DFT often gives a metal weak moments that the real one lacks, so this one's may not be real.", "This is the lowest state found from five collinear starts. The list's distances and energies, per Rh or Ir atom, are from rougher runs with fewer k-points, on the structure relaxed from parallel spins. With the full k-points, and relaxed only where that promised a gain, the best other state lies 3.0 meV per Rh or Ir atom higher.", "Its states at the Fermi level have no value with spin–orbit coupling, since the ground state and the further runs with it and without it don't all have the same net moment, which may or may not be the coupling's doing."]}}